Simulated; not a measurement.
{"formula": "Ca3PtAl3Ge2", "space_group": "P-62m", "property": "plasma frequency and Fermi velocity", "method": {"name": "r²SCAN", "program": "The DFT code and BoltzTraP2 26.3.1", "known_error": "In our tests on 28 metals, its plasma frequencies missed the measured ones by 13% in the median and were mostly too high, most of all in the magnets Fe and FeSn, at 1.7 and 2.6 times the measured."}, "notes": ["BoltzTraP2 interpolated the bands from 112 irreducible k-points. The sums over the Fermi surface are at 300 K, without spin–orbit coupling. The plasma frequency is Drude's, unscreened. All electrons are taken to have one mean free path λ, which isn't calculated. Correlations that make electrons heavier are left out."], "structure": {"cell": {"a": 6.96, "c": 4.338}, "sites": [["Ca", "3f", 0.4254, 0, 0], ["Pt", "1a", 0, 0, 0], ["Al", "3g", 0.7699, 0, 0.5], ["Ge", "2d", "1/3", "2/3", 0.5]], "relaxed_in": "r²SCAN", "starting_structure": "a calculated one from the Open Quantum Materials Database"}, "values": {"plasma_frequency_eV": 3.31, "rms_fermi_velocity_1e5_m_per_s": 5.25, "resistivity_times_mean_free_path_1e-16_ohm_m2": 26.2, "lowest_plasma_frequency_eV": 2.89, "highest_plasma_frequency_eV": 3.49, "resistivity_times_mean_free_path_along_best_axis_1e-16_ohm_m2": 24.2, "resistivity_times_mean_free_path_along_worst_axis_1e-16_ohm_m2": 31.4}, "ground_state": {"method": "r²SCAN", "program": "dft", "energy_above_hull_meV_per_atom": 6, "magnetic_order": "none"}, "notes_on_the_results": {"notes": ["The plasma frequency is 3.49 eV in the ab plane and 2.89 along c, with a root mean square of 3.31. On their own k-mesh, these sums have 0.31 states per eV and atom at the Fermi level.", "The resistivity times λ is 24.2 × 10⁻¹⁶ Ω m² in the ab plane and 31.4 along c, with a harmonic mean of 26.2."]}, "run_times": {"this_property": ["r²SCAN single point with band energies, 2 runs (9 atoms, 324 k-points): 27 s (bands at 48 k-points) and 41 s (bands at 112 k-points) on 4 vCPUs (AMD EPYC).", "r²SCAN single point with band energies (9 atoms, 324 k-points, bands at 320 k-points): 15 s on 16 vCPUs (AMD EPYC).", "BoltzTraP2, band interpolation and Boltzmann transport, 2 runs (9 atoms, 3 bands): 6 s (112 irreducible k-points) and 7 s (48 irreducible k-points) on 4 vCPUs (AMD EPYC).", "Together these used 9.4 vCPU-minutes."]}}